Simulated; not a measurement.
{"formula": "Ag3SbS3", "space_group": "R3c", "property": "Seebeck coefficient against doping and temperature", "of": {"carriers": "electrons"}, "method": {"name": "Boltzmann equation at a constant relaxation time, on r²SCAN's bands with spin–orbit coupling", "program": "The DFT code and BoltzTraP2 26.3.1", "known_error": "In our only tests with gaps over 1 eV in r²SCAN, on three oxides and TiCoSb, whose gaps reach 2.2 eV, it fell short of all 14 measured coefficients, typically by a third."}, "notes": ["BoltzTraP2 interpolated the bands from 126 k-points that symmetry leaves distinct, and misses further points near the edges by about 2 meV.", "Each mass is that of one parabolic band with as many electrons and the same conductivity or Seebeck coefficient.", "The values without an axis are for grains of all orientations side by side.", "While one sign of carrier conducts, the coefficient depends on how the relaxation time changes with energy, and not on its length. The second set of values has scattering in proportion to the density of states, which in doped crystals missed measurements by more, nearly always falling short, and sometimes had the wrong sign.", "Doping only moves the Fermi level in the static crystal's bands, which is crude at 10²¹ per cm³. Phonon drag and polarons are left out, and whether the crystal can be so doped or so heated isn't calculated.", "The remaining notes are on the crystal's structure and ground state.", "A real form can lie above another if it is made at high pressure or temperature. DFT can also misrank two forms, as r²SCAN puts rutile above anatase, and hcp Co above bcc.", "r²SCAN puts Cu's and Ag's filled d levels too high, so such a compound's gap is typically 0.6 to 1.1 eV too narrow, and can close."], "caution": "Some of these results are doubtful; see the notes after them.", "values": {"net_doping_per_cm3": [1e+18, 1e+19, 1e+20, 1e+21], "seebeck_coefficient_microvolt_per_K": {"300 K": [-494, -299, -133, -43], "600 K": [-606, -410, -224, -80], "900 K": [-658, -472, -280, -112]}, "seebeck_coefficient_with_scattering_by_density_of_states_microvolt_per_K": {"300 K": [-434, -239, -70, -10], "600 K": [-524, -326, -140, -24], "900 K": [-551, -387, -195, -46]}, "seebeck_coefficient_by_axis_microvolt_per_K": {"a": {"300 K": [-493, -298, -131, -31], "600 K": [-597, -400, -213, -59], "900 K": [-636, -455, -261, -86]}, "c": {"300 K": [-496, -301, -138, -58], "600 K": [-622, -425, -241, -104], "900 K": [-688, -496, -304, -137]}}, "conductivity_over_relaxation_time_1e18_per_ohm_m_s": {"300 K": [0.06, 0.59, 5.7, 38], "600 K": [0.051, 0.51, 4.9, 35], "900 K": [0.043, 0.42, 4.0, 30]}, "conductivity_over_relaxation_time_by_axis_1e18_per_ohm_m_s": {"a": {"300 K": [0.057, 0.57, 5.4, 32], "600 K": [0.047, 0.47, 4.4, 27], "900 K": [0.037, 0.36, 3.5, 23]}, "c": {"300 K": [0.065, 0.64, 6.2, 51], "600 K": [0.059, 0.59, 5.7, 49], "900 K": [0.053, 0.53, 5.2, 46]}}, "undoped_seebeck_coefficient_microvolt_per_K": {"600 K": -63, "900 K": -9}, "undoped_seebeck_coefficient_with_scattering_by_density_of_states_microvolt_per_K": {"600 K": 470, "900 K": 396}, "undoped_seebeck_coefficient_by_axis_microvolt_per_K": {"a": {"600 K": 93, "900 K": 137}, "c": {"600 K": -456, "900 K": -353}}, "undoped_conductivity_over_relaxation_time_1e18_per_ohm_m_s": {"600 K": 0.0001, "900 K": 0.007}, "undoped_conductivity_over_relaxation_time_by_axis_1e18_per_ohm_m_s": {"a": {"600 K": 0.00011, "900 K": 0.0074}, "c": {"600 K": 8.8e-05, "900 K": 0.0063}}, "undoped_carriers_of_each_sign_per_cm3": {"600 K": 1000000000000000.0, "900 K": 7.9e+16}, "fermi_level_above_the_conduction_band_bottom_eV": {"300 K": [-0.08, -0.02, 0.07, 0.24], "600 K": [-0.23, -0.11, 0.02, 0.22], "900 K": [-0.41, -0.23, -0.04, 0.2]}, "conductivity_mass_in_electron_masses": {"300 K": [0.47, 0.47, 0.5, 0.74], "600 K": [0.55, 0.55, 0.58, 0.81], "900 K": [0.67, 0.67, 0.7, 0.92]}, "seebeck_mass_in_electron_masses": {"300 K": [1.0, 1.0, 1.1, 1.4], "600 K": [1.2, 1.2, 1.3, 1.4], "900 K": [1.3, 1.3, 1.3, 1.4]}, "highest_power_factor_over_relaxation_time_1e10_W_per_m_K2_s": {"300 K": 11, "600 K": 30, "900 K": 44}, "doping_at_that_power_factor_per_cm3": {"300 K": 3e+20, "600 K": 3e+20, "900 K": 5e+20}, "seebeck_coefficient_at_that_power_factor_microvolt_per_K": {"300 K": -87, "600 K": -142, "900 K": -163}, "with_a_coefficient_of_at_least_100_microvolt_per_K": {"highest_power_factor_over_relaxation_time_1e10_W_per_m_K2_s": {"300 K": 11}, "doping_at_that_power_factor_per_cm3": {"300 K": 2e+20}, "seebeck_coefficient_at_that_power_factor_microvolt_per_K": {"300 K": -100}}, "gap_of_these_bands_eV": 1.12}, "structure": {"cell": {"a": 10.931, "c": 9.261}, "sites": [["Ag", "18b", 0.0415, 0.4139, 0], ["Sb", "6a", 0, 0, 0.1333], ["S", "18b", 0.2135, 0.441, 0.6656]], "relaxed_in": "r²SCAN", "starting_structure": "a measured one from the Crystallography Open Database"}, "ground_state": {"method": "r²SCAN", "program": "dft", "energy_above_hull_meV_per_atom": 9, "magnetic_order": "none"}, "notes_on_the_results": {"notes": ["The undoped crystal's own electrons and holes change the coefficient by 10 μV/K or more up to 10¹⁸ per cm³ at 900 K, and the second set's often at heavier doping and lower temperature too. Those values hang on the gap, and on giving electrons and holes the same relaxation time. r²SCAN usually makes a gap too narrow. HSE06 gives these bands a gap of 1.64 eV.", "The bands have a gap of 1.12 eV, against a gap of 1.13 eV without spin–orbit coupling.", "Within 0.3 eV of their bottom, the conduction bands have minima at the zone-boundary point k = (0.5, 0.5, 0) (3 valleys), at a point near k = (0.47, 0.02, 0.1) (6 valleys, in one spin–orbit branch, 0.11 eV higher) and at a point near k = (0.47, 0, 0.12) (6 valleys, in one spin–orbit branch, 0.22 eV higher). Here k is in the reciprocal axes of the conventional cell. Valleys with a barrier of under 15 meV between them count as one. Where the coupling parts the spins, a valley that is named for a point may lie beside it.", "The undoped values hang on the gap, and the coefficient above all on the assumption that electrons and holes have the same relaxation time. At 600 and 900 K the two sets disagree even in its sign, so the bands alone don't settle it. At 600 and 900 K they hold only for a perfect crystal, since a real one's defects can outnumber so few carriers. At 600 K the coefficient can be tens of μV/K off, since the sums count no state over 18 kT from the Fermi level. At 300 K the gap is too wide for the sums to give them.", "The highest power factor is sought among the dopings of 10¹⁷ to 10²¹ per cm³ that give the coefficient the carriers' own sign, and leave the Fermi level within 0.5 eV of the gap. At 300 K its coefficient is under 100 μV/K in size, so the carriers' own conduction of heat would leave a poor thermoelectric.", "The remaining notes are on the crystal's structure and ground state.", "Its cell's c ends 6% longer than in the measured structure from which it began, which is beyond the usual error.", "The crystal lies 9 meV per atom above another structure of this formula, a measured one (COD 9009268) in space group P2_1/c."]}, "run_times": {"this_property": ["r²SCAN+SOC single point with band energies, 3 runs (14 atoms, 54 k-points): from 28 s (bands at 24 k-points) to 71 s (bands at 100 k-points) on 16 vCPUs (AMD EPYC), summing to 2.2 min.", "BoltzTraP2, band interpolation and Boltzmann transport (14 atoms, 18 bands, 126 irreducible k-points): 4 s on 4 vCPUs (Intel Xeon).", "BoltzTraP2, band interpolation and search for valleys (14 atoms, 18 bands, 126 irreducible k-points): 3 s on 4 vCPUs (Intel Xeon).", "Together these used 36 vCPU-minutes."]}}